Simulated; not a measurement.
{"formula": "Mg2Pd5Au2", "space_group": "C2/m", "property": "Mössbauer parameters", "of": {"nucleus": "197Au"}, "method": {"name": "r²SCAN", "program": "dft", "known_error": "Those of linear gold(I) were 11 to 38% too small, and those of square-planar gold(III) up to 1.9 mm/s off, most of all where the measured one is near zero."}, "notes": ["Spin–orbit coupling is left out, which can move the gradients at and beside Au. In our tests it moved some heavy elements' by next to nothing, and Bi's in Bi₂Se₃ by over half."], "structure": {"cell": {"a": 12.012, "b": 4, "c": 6.219, "beta": 107.97}, "sites": [["Mg", "4i", 0.1236, 0, 0.6852], ["Pd", "2a", 0, 0, 0], ["Pd", "4i", 0.2215, 0, 0.3301], ["Pd", "4i", 0.3356, 0, 0.0017], ["Au", "4i", 0.4431, 0, 0.6632]], "relaxed_in": "r²SCAN", "starting_structure": "a calculated one from the Alexandria database"}, "values": {"sites": {"Au": {"isomer_shift_mm_per_s": null, "quadrupole_splitting_mm_per_s": 0.89, "Vzz_1e21_V_per_m2": 8.32, "asymmetry": 0.24, "Vzz_axis": "along b"}}}, "ground_state": {"method": "r²SCAN", "program": "dft", "energy_above_hull_meV_per_atom": 41, "magnetic_order": "none"}, "notes_on_the_results": {"notes": ["The parameters are for atoms at rest. Velocities are for the γ ray of 77.3 keV. The splitting has the sign of eQVzz, for the ground level's tabulated quadrupole moment Q of +547 mb (Stone, IAEA, INDC(NDS)-0833, 2021).", "At Au the isomer shift comes out as +2.17 mm/s.", "By Löwdin's projections in the DFT code, Au's d orbitals hold 9.76 electrons, and dxy + dx²−y² − (dxz + dyz)/2 − dz² is −0.02, with z along the axis of Vzz. These counts move charge from anions to cations, so they compare only between sites with like neighbours, and to about 0.03 electron. A positive imbalance makes Vzz more positive, but uneven p orbitals, which aren't counted, often outweigh it.", "The isomer shift is against a source in Pt, from the density at the nucleus by a straight line that is fitted to the measured shifts of 12 sites. It misses those by nearly a fifth of their range, so the shift isn't given as a value."]}, "run_times": {"this_property": ["r²SCAN single point with electric field gradients (9 atoms, 3,087 k-points): 48 s on 16 vCPUs (Intel Xeon).", "r²SCAN single point with electric field gradients on a coarser k-mesh as a check (9 atoms, 1,470 k-points): 64 s on 4 vCPUs (Intel Xeon).", "r²SCAN single point (9 atoms, 672 k-points): 11 s on 16 vCPUs (AMD EPYC).", "Together these used 20 vCPU-minutes."]}}